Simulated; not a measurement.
{"film": "NiSi", "face": "NiSi(010)", "precursor": "NiCp(NO)", "co_reactants": ["SiH3N(CH3)2"], "abbreviations": {"CpH": "cyclopentadiene, C5H6", "Cp": "cyclopentadienyl, C5H5"}, "about": "A calculated cycle of thermal atomic layer deposition (ALD), in growth on one face of the film itself, so it says nothing of nucleation on another material. Its values are calculated, and use a measurement only where they say so. The precursor and the process may never have been tried, and volatility wasn't calculated. * marks an adsorbed species, (g) a gas and (s) a solid. Formulas show which atoms are joined, and no multiple bonds.", "caveat": "In rev-vdW-DF2's tests of this slab with Cl, CO and an adatom, a finer k-mesh than the energies' moved an energy of adsorption by up to 0.01 eV (0.9%), a wider cell (where the site was the same) by 0.05 eV (3.9%), and more held layers by 0.03 eV (2.3%), where the percentages are of those energies' mean size. Large adsorbates in the wide cell also shift the top atoms sideways, by up to 0.5 Å, which those tests don't cover. ", "series": ["Thermal ALD on NiSi(010) with SiH3N(CH3)2, in which the metal's precursor changes", "Thermal ALD on NiSi(010) from NiCp(NO), in which the co-reactant changes", "Thermal ALD from NiCp(NO) and SiH3N(CH3)2, in which the film or its face changes"], "conditions": "NiCp(NO) at 10 Pa for 2 s, then SiH3N(CH3)2 at 100 Pa for 10 s, each followed by 5 s in vacuum.", "method": {"slab": "The slab was cut from the crystal at rev-vdW-DF2's lattice (a = 5.156, b = 3.364, c = 5.600 Å), and is 6.7 Å thick, with its lowest 40% of atoms held and Ni and Si outermost. In rev-vdW-DF2 its surface energy is 16% above that of the lowest face that was tried, (111), at chemical potentials midway between those of the film's equilibria with its two neighbouring solids.", "dft": "Plane-wave PAW DFT in our DFT code. Each adsorbed fragment and each step was calculated alone on a slab about 11 to 14 Å wide. Learned potentials proposed poses and paths, and rev-vdW-DF2 gave the structures and the adsorbates' harmonic vibrations. r²SCAN+rVV10, optB88-vdW and RPBE are single points on those. optB88-vdW is close kin to rev-vdW-DF2, so their agreement shows little. RPBE has no dispersion, and can leave a molecule unbound on those structures, which acts as a false barrier to its landing, so its kinetics means little for bulky precursors.", "network": "The steps were listed by rule: the loss of each ligand, the scissions of small fragments, chosen transfers of H and of ligands, and the ways to volatile products. A step outside that list may be faster. A metal complex or silane that any of our cycles doses is taken only in the pose in which it lands, even where a step makes it on the face. Some have a form that is lower by 0.2 to about 2 eV, so such a step can be far too slow. A larger ligand breaks down only by the one or two routes that a rough search with the learned potential PET-MAD found easiest, and takes H in one order. That choice matters: for one Ru precursor, adding other cycles' carbon fragments cut the growth 7 to 600 times, and the precursor's own deposition thousands of times.", "rates": "Harmonic transition-state theory, on the adsorbates' own modes less a saddle's lowest, with those under 50 cm⁻¹ raised to that, and ideal gases with their full entropy. There's no tunnelling, and equivalent paths count once. Diffusion and a molecule's landing in its adsorbed state are assumed to have no barrier. An atom joins or leaves a solid, with no barrier, as a bare adatom. On a flat face a lone one usually lies well above the solid, so the last ligand may leave more easily at a real step or island. A metal atom can also do so with one of the face's O, as at a kink, and in a further run with one halogen. Either can give etching, which may or may not be real. Where DFT's layers of a compound film's own elements, or of Al or Zn, gather into islands, atoms also pass straight between those and the solids, which can speed etching as well as growth, though a step's values are a lone adatom's. Other atoms first have to leave theirs.", "simulation": "Our own mean-field rate equations, with 15 sites a nm² and nothing fitted to measurements, ran from the clean face for up to 100 cycles. Residues can go on building up for thousands, so even a growth that isn't marked as still changing may later fall, or stop. By-products never return, one with a metal, Si or B but no C or H leaves no faster than its vapour pressure in that functional allows (where it isn't also a reactant, and the calculated solids and 100 Pa of O2 can make it up; RPBE's is often many powers of ten above the others', and can give false etching), and the face keeps its structure. In a cycle, residues stay on top and block the face, and a solid that their chemical potentials favour is only noted. The precursor was also run by itself, on the steps that all its cycles on this face share, and once more with its metal's carbides, nitrides, oxides and phosphides free to grow and one atomic layer of the film within reach. Any carbon of its own can also become graphite, with no barrier, in a third such run, and in no other. In those three its own O, and its N except on a nitride, are crowded as its other fragments are. No other solid has a surface of its own, so the model can miss the growth of an oxide that ends a real window. The cycles ended sooner only where they repeated exactly, or were very slow to integrate. Any others are marked as still changing if their deposit varied by over 5% plus 0.005 atoms a nm² in the last 30, unless they swing. A swing's mean can depend on the time steps. The metal and each calculated compound of the film's two elements can grow, with no barrier to nucleation or to mixing, though a bare metal atom reaches a compound only through its pure solid, and one atomic layer of the earlier film can react in each cycle, or in the whole of a reactant's run by itself. Many windows rest on that depth. Si or B that nothing takes up stays adsorbed, so its dose limits itself by assumption. Bare foreign adatoms that are under 1e-20 a site name no solid, unless the face also holds islands of them, or bare carbon chains.", "crowding": "A fragment's binding weakens as in DFT's layers of it, or of one with the same two or more atoms other than H, and steeply beyond the densest, which a small cell can make too sharp for a large ligand. Any other, and NH3, is raised by the layer's spreading pressure times its van der Waals footprint, and if it's volatile by at most its binding. Any attraction in DFT's layers is left out, unless single atoms gather into islands. A gas with a calculated vapour pressure counts as volatile above 1e-4 Pa, a sharp switch that can itself start or stop the growth. Only this cycle's own layers lend their curves, so another cycle on this face may crowd the same fragment differently. A molecule that may lie on top of the layer takes almost no room, so one that evaporates slowly can pile up past a layer. A metal complex's saddle is raised as its reactants are, and any other by the mean of its two sides. There are no hydrogen bonds between unlike species, so NH3 and H2O are hindered too much. In 5678 of our rev-vdW-DF2 calculations of a fragment or a saddle in a layer of another, made after this rule was chosen, the mean rise was 0.52 eV, and 0.80 eV by this rule, whose mean error was 0.50 eV (77% of the rises' mean size). 40% of those layers were of O, CO, Cl or F, and 75% on pure metals. A full layer can jam, since a step's products need their whole size in it, which can give a false lack of growth. Growth can be very sensitive to those sizes: making one residue 7% smaller cut one cycle's a hundredfold, and giving fragments that differ only in H their own sizes, in place of one, moved some onsets by over 200 K, in several functionals alike. The model also assumes that H crowds only H, that bare metal atoms crowd only each other, that a co-reactant's own O, N, halogen, Si, B, Al or Zn species crowd only each other (but for O beside a halide or oxide precursor), and that all the rest crowd each other. In DFT's layers those groups do crowd each other. The assumption stands in for a real layer's defects and for reactions on top of it, so the groups' amounts can add up to more than a real face holds. One further run has a single group. Where a layer was calculated in two cells, and its lone fragment binds more strongly in the wider one than in the narrower, that gain is left out, as is any smaller repulsion."}, "checks_against_measurements": ["This model missed our pass mark against published processes (70% of each outcome right, and temperatures within 50 K, better than guessing their median and 75% in order). So did an earlier version, whose cases guided its changes. It ran at its own doses, on flat faces, and is fitted to no case, but wasn't built blind to any. Growth counted, self-limited or not, at any temperature that the paper tried, unless one foreign solid stayed favoured. The figures are rev-vdW-DF2's. Its new cases are too few for a pass. Of 6 processes that grew the metal, it grew it in 3, but all of those are just old cases with one more dose. In 6 that grew an oxide or a nitride, it grew no metal, but nothing else either. For 7 precursors, its temperatures of decomposition were a mean 219 K from the published ones (42% of the absolute temperature; +162 K with its sign), or 120 K (23%; +40 K) if their carbon can become graphite, against 85 K for guessing their median. Many of the published ones are only upper bounds, and one is disputed. On the old cases, which are no test of the changes, it grew the metal in 19 of the 24 that did (RPBE in 4, and rev-vdW-DF2 in 2 if every adsorbate crowds every other), and wrongly in 3 of the 11 that didn't. It was off by 78 K (16%; +58 K) in 18 lowest reported temperatures of growth, against 47 K for guessing, and by 267 K (50%; +255 K) in 8 of decomposition, or 126 K (24%; +37 K) with graphite, against 86 K. Temperatures outside 50 to 650 °C count as those ends, and without graphite 9 of the 15 precursors didn't decompose below 650 °C. Most of the processes that grew the metal burn the ligands of Ru, Rh or Ir, and none confirms the model's growth from a chloride, or of a silicide or an aluminide.", "The model also missed our pass mark on published processes for Co, Cu, Ni, Pt, W and four nitrides, with no silicide or aluminide among them. They were listed beforehand, but the model was then changed after runs on closely related cycles, and a few weren't calculated. In rev-vdW-DF2 it grew the metal in 13 of 15 that did (7 if every adsorbate crowds every other, and 4 in RPBE), though two of those were only a Cu precursor's own decomposition. The count stayed at 13 until more of nitrogen's steps were added, which made it 14, but that came after these results had been seen, so the gain is no test. It grew the metal in just 2 of 12 more that had been set aside as poorer tests. It grew a conducting nitride in 2 of 10 that did, and only from 450 °C. Of 28 that gave an oxide, another nitride or nothing, it wrongly grew the conductor in 11 (4 with that crowding), and nothing in 14. With O₂ or O₃ as the only co-reactant, all 12 processes of Co, Cu, Ni and W really gave oxides, but it gave the metal in 7. It was off by a mean 122 K (23% of the absolute temperature; +89 K with its sign) in 11 lowest reported temperatures of growth, most of all on the nitrides, against 79 K for guessing their median. In 11 temperatures of decomposition, many only bounds and none on Cu or Ni, it was off by 264 K (51%; +264 K), or 135 K (26%; +84 K) with graphite, against 66 K. Those figures count as 650 °C the 2 that didn't grow below that, and the 7 that didn't decompose (1 with graphite).", "Against the tabulated enthalpies of 26 whole reactions of 12 precursors (halides, carbonyls and RuO₄), for each molecule of precursor, the mean absolute error was 1.57 eV (47% of the mean size) in rev-vdW-DF2, 1.59 (47%) in r²SCAN+rVV10, 1.94 (57%) in optB88-vdW and 1.76 (52%) in RPBE. Every one was too far uphill in every method, so the methods' spread doesn't show this error. VASP repeated three of them in all but RPBE, and was a further 0.05 to 0.36 eV uphill (2% to 13% of the error). In rev-vdW-DF2, 93 differences between them of over 0.3 eV (5.1 on average) were 15% off, and 95% had the right sign. So rev-vdW-DF2 missed our pass mark (0.5 eV and 15%). For 3 that burn two precursors' ligands, the mean absolute error was 5.53 eV (8.9% of the mean size) in rev-vdW-DF2, 4.46 (7.1%) in r²SCAN+rVV10, 5.67 (9.1%) in optB88-vdW and 4.88 (7.8%) in RPBE. So rev-vdW-DF2 missed our pass mark (the same).", "Against 15 barriers of small molecules on Ru, Rh, Ir and NiAl, derived from measurements (three are those of functionals that match molecular beams, one of them RPBE), the mean absolute error was 0.41 eV (46% of the mean size) in rev-vdW-DF2, 0.50 (55%) in r²SCAN+rVV10, 0.35 (39%) in optB88-vdW and 0.16 (18%) in RPBE. On average rev-vdW-DF2 put the 7 from the gas 0.56 eV (77%) too low, the 5 splittings on the surface 0.29 eV (31%) too low and the 3 recombinations 0.28 eV (22%) too high. In rev-vdW-DF2, 29 differences between them of over 0.2 eV (0.87 on average) were 58% off, and 86% had the right sign. So rev-vdW-DF2 missed our pass mark (0.2 eV and 25%, with differences under 50% off and 85% right in sign). RPBE met it. Trends between faces are barely tested. No measured case had a halogen, a precursor or a large ligand, or was on Mo or a silicide.", "Against 9 binding energies of H, O and small molecules on Ru, Rh and Ir, derived from measurements, the mean absolute error was 0.33 eV (29% of the mean size) in rev-vdW-DF2, 0.49 (43%) in r²SCAN+rVV10, 0.33 (29%) in optB88-vdW and 0.29 (25%) in RPBE. In rev-vdW-DF2, all of them were too strong. RPBE's error is mostly that of NH₃ and two alkanes, which it binds too weakly or not at all. In rev-vdW-DF2, 7 differences between them of over 0.2 eV (0.61 on average) were 25% off, and 100% had the right sign. So rev-vdW-DF2 missed our pass mark (0.2 eV and 25%, with differences under 50% off and 85% right in sign). Trends between faces are barely tested. No measured case had a halogen, a precursor or a large ligand, or was on Mo or a compound."], "this_network": {"fragments": 102, "steps": {"with a saddle": 152, "with no saddle on their lowest proposed path": 2, "with an estimated top": 1}, "layers": 22}, "how_steps_are_given": "Each functional's list is the reaction energy and the barrier (electronic, in eV), and log10 of the rate constant per second at 200, 300 and 400 °C. All are for the bare face, and count from reactants that lie apart, so crowding changes them. A rate is the constant times each reactant's coverage, and a landing's is for one site at its dose's pressure. The bonds and the prefactor are rev-vdW-DF2's, and the prefactor goes with the electronic barrier at 300 °C. The lists of fastest steps rank only scissions, chosen transfers and desorption, and not additions or most other reverse steps, which may be faster.", "cycle": {"simulation": "rev-vdW-DF2's at 425 °C", "outcome": "self-limited growth, off the film's composition, with solid SiC favoured", "its last cycle's balance for each Ni atom, to two figures, without traces but with side reactions, which an endless supply of gas can make huge": "NiCp(NO)(g) + 2 SiH3N(CH3)2(g) → NiSi2(s) + 0.3 CpH(g) + 0.11 CH2CHCCH(g) + 1.5 C2H2(g) + 3 HCN(g) + 0.99 CO(g) + 7.3 H2(g)", "route": "One closed route along that cycle's net flows, for one unit of NiSi2. Others run beside it, so its net reaction needn't be the balance.", "net": {"reaction": "NiCp(NO)(g) + 2 SiH3N(CH3)2(g) → NiSi2(s) + 3/5 CpH(g) + C2H2(g) + 3 HCN(g) + CO(g) + 36/5 H2(g)", "electronic energy, and free energy at 200, 300 and 400 °C with each gas at 1 bar, in eV": {"rev-vdW-DF2": [6.62, -0.94, -2.23, -3.54], "r²SCAN+rVV10": [7.26, -0.3, -1.59, -2.9], "optB88-vdW": [6.54, -1.02, -2.31, -3.62], "RPBE": [5.94, -1.62, -2.91, -4.22]}, "agreement": "The functionals agree on the sign at 300 °C, where they differ by up to 1.32 eV, or 58% of its mean size.", "by_other_methods": {"about": "Enthalpy at 298 K, partly from measurement. The gases and the solid's free atoms are in each method, in Gaussians, with rev-vdW-DF2's vibrations. The atoms condense by their elements' measured enthalpies of sublimation (CRC Handbook, 2000), and a compound forms from its elements in rev-vdW-DF2. It has no spin–orbit coupling, whose lowering of a heavy atom would put deposition further downhill. No rate or simulation uses it. Against the tabulated enthalpies of 12 reductions of gaseous halides and oxides by H₂, the mean absolute error was 0.46 eV (20% of the mean size) in ωB97M-V, 0.55 (23%) in ωB97M(2) and 0.35 (15%) in CCSD(T). So ωB97M-V missed our pass mark (0.5 eV and 15%). On the 26 reactions by which the slabs' methods were checked, the mean absolute error was 0.72 eV (21% of the mean size) in ωB97M-V, 0.85 (25%) in ωB97M(2) and 0.32 (9.4%) in CCSD(T). On the 3 that burn ligands, the mean absolute error was 1.68 eV (2.7% of the mean size) in ωB97M-V, 1.68 (2.7%) in ωB97M(2) and 0.32 (2.1%) in CCSD(T) (on the 1 that gave a value). No scored case had Rh or Ir. The double hybrid ωB97M(2) can break down on Ni and Co complexes: it gives 4.0 eV for Ni(CO)4 → Ni + 4 CO, over twice CCSD(T)'s 1.9. No scored case had Co.", "enthalpy_at_25_°C_eV": {"CCSD(T)": 4.08, "ωB97M-V": 3.53, "ωB97M(2)": 5.01}}}, "doses": [{"dose": "NiCp(NO)", "sum": "NiCp(NO)(g) + 3/5 CHCHC* + 2 Si* → NiSi2(s) + 3/5 CpH(g) + 1/5 CHCHCHC* + C2H2(g) + CO(g) + N*", "steps": [{"step": "NiCp(NO)(g) → NiCp(NO)*", "rev-vdW-DF2": [-2.83, 0.0, 3.8, 3.8, 3.7], "r²SCAN+rVV10": [-3.32, 0.0, 3.8, 3.8, 3.7], "optB88-vdW": [-2.93, 0.0, 3.8, 3.8, 3.7], "RPBE": [-1.33, 0.0, 3.8, 3.8, 3.7]}, {"step": "NiCp(NO)* → Ni(Cp)* + NO*", "rev-vdW-DF2": [-0.76, 0.29, 9.9, 10.5, 10.8], "r²SCAN+rVV10": [-0.9, 0.28, 10.0, 10.5, 10.8], "optB88-vdW": [-0.61, 0.28, 10.0, 10.5, 10.9], "RPBE": [-0.42, 0.3, 9.8, 10.4, 10.7], "bonds_at_the_saddle": "Ni–N 2.35 Å", "log10_prefactor": 13.0}, {"step": "Ni(Cp)* → Ni* + (Cp)*", "rev-vdW-DF2": [-0.24, 0.73, 5.4, 6.7, 7.6], "r²SCAN+rVV10": [-0.34, 0.82, 4.5, 5.9, 6.9], "optB88-vdW": [-0.26, 0.71, 5.7, 6.9, 7.8], "RPBE": [-0.2, 0.81, 4.6, 6.0, 7.0], "bonds_at_the_saddle": "Ni–C 2.64 Å", "log10_prefactor": 13.1}, {"step": "(Cp)* → cyclo[CCHCHCHCH]* + H*", "times": "2/5", "rev-vdW-DF2": [0.31, 1.56, -0.6, 2.1, 3.9], "r²SCAN+rVV10": [0.28, 1.74, -2.5, 0.5, 2.6], "optB88-vdW": [0.25, 1.51, 0.0, 2.5, 4.3], "RPBE": [0.3, 1.42, 0.9, 3.3, 5.0], "bonds_at_the_saddle": "C–H 1.56 Å", "log10_prefactor": 15.8}, {"step": "cyclo[CCHCHCHCH]* → CHCHCHCHC*", "times": "2/5", "rev-vdW-DF2": [-0.34, 1.4, -2.0, 0.5, 2.2], "r²SCAN+rVV10": [-0.38, 1.45, -2.6, 0.0, 1.8], "optB88-vdW": [-0.38, 1.49, -3.0, -0.3, 1.5], "RPBE": [-0.17, 1.58, -3.9, -1.1, 0.9], "bonds_at_the_saddle": "C–C 2.04 Å", "log10_prefactor": 12.8}, {"step": "CHCHCHCHC* → CCHCHCHC* + H*", "times": "2/5", "rev-vdW-DF2": [0.81, 1.36, 0.9, 3.2, 4.8], "r²SCAN+rVV10": [0.78, 1.44, 0.1, 2.5, 4.2], "optB88-vdW": [0.83, 1.38, 0.6, 2.9, 4.6], "RPBE": [0.84, 1.23, 2.2, 4.3, 5.7], "bonds_at_the_saddle": "C–H 1.80 Å", "log10_prefactor": 15.1}, {"step": "(Cp)* + H* → CpH*", "times": "3/5", "rev-vdW-DF2": [-0.05, 0.89, 4.3, 6.0, 7.1], "r²SCAN+rVV10": [0.06, 1.03, 2.9, 4.8, 6.1], "optB88-vdW": [-0.06, 0.88, 4.4, 6.0, 7.2], "RPBE": [-0.05, 0.88, 4.5, 6.1, 7.2], "bonds_at_the_saddle": "C–H 1.70 Å", "log10_prefactor": 13.8}, {"step": "CpH* → CpH(g)", "times": "3/5", "rev-vdW-DF2": [2.32, 2.32, -5.2, -1.1, 1.8], "r²SCAN+rVV10": [2.72, 2.72, -9.6, -4.6, -1.2], "optB88-vdW": [2.23, 2.23, -4.3, -0.3, 2.5], "RPBE": [1.05, 1.05, 8.3, 10.1, 11.4], "log10_prefactor": 19.3}, {"step": "CCHCHCHC* → CHCHCHC* + C*", "times": "2/5", "rev-vdW-DF2": [-0.26, 1.56, -2.7, 0.1, 2.1], "r²SCAN+rVV10": [-0.48, 1.54, -2.4, 0.4, 2.3], "optB88-vdW": [-0.27, 1.53, -2.4, 0.4, 2.4], "RPBE": [-0.2, 1.52, -2.2, 0.5, 2.5], "bonds_at_the_saddle": "C–C 2.21 Å", "log10_prefactor": 13.9}, {"step": "CHCHCHC* → CHCHC* + CH*", "times": "1/5", "rev-vdW-DF2": [0.11, 1.78, -5.1, -1.9, 0.4], "r²SCAN+rVV10": [-0.04, 1.88, -6.1, -2.7, -0.4], "optB88-vdW": [0.13, 1.82, -5.5, -2.3, 0.0], "RPBE": [0.14, 1.83, -5.6, -2.3, 0.0], "bonds_at_the_saddle": "C–C 2.30 Å", "log10_prefactor": 13.8}, {"step": "CHCHC* → C2H2* + C*", "times": "4/5", "rev-vdW-DF2": [0.48, 1.31, -0.5, 1.9, 3.5], "r²SCAN+rVV10": [0.36, 1.36, -1.0, 1.4, 3.2], "optB88-vdW": [0.47, 1.33, -0.8, 1.7, 3.4], "RPBE": [0.46, 1.32, -0.6, 1.8, 3.5], "bonds_at_the_saddle": "C–C 2.22 Å", "log10_prefactor": 13.4}, {"step": "NO* → N* + O*", "rev-vdW-DF2": [-3.03, 0.23, 11.2, 11.6, 11.9], "r²SCAN+rVV10": [-3.25, 0.24, 11.1, 11.5, 11.8], "optB88-vdW": [-3.1, 0.21, 11.4, 11.7, 12.0], "RPBE": [-2.95, 0.21, 11.4, 11.8, 12.0], "bonds_at_the_saddle": "N–O 1.83 Å", "log10_prefactor": 13.6}, {"step": "CH* + C* → CHC*", "times": "1/5", "rev-vdW-DF2": [0.16, 0.99, 2.4, 4.2, 5.5], "r²SCAN+rVV10": [0.34, 1.16, 0.6, 2.7, 4.3], "optB88-vdW": [0.18, 1.04, 1.9, 3.8, 5.2], "RPBE": [0.11, 0.99, 2.4, 4.2, 5.5], "bonds_at_the_saddle": "C–C 2.25 Å", "log10_prefactor": 12.9}, {"step": "CHC* + H* → C2H2*", "times": "1/5", "rev-vdW-DF2": [-0.63, 0.82, 4.8, 6.3, 7.3], "r²SCAN+rVV10": [-0.63, 0.92, 3.8, 5.5, 6.6], "optB88-vdW": [-0.65, 0.9, 4.1, 5.7, 6.8], "RPBE": [-0.74, 0.81, 5.0, 6.5, 7.5], "bonds_at_the_saddle": "C–H 1.59 Å", "log10_prefactor": 13.6}, {"step": "C2H2* → C2H2(g)", "rev-vdW-DF2": [2.76, 2.76, -11.5, -6.5, -3.0], "r²SCAN+rVV10": [3.11, 3.11, -15.3, -9.6, -5.7], "optB88-vdW": [2.69, 2.69, -10.7, -5.9, -2.5], "RPBE": [2.14, 2.14, -4.9, -1.1, 1.6], "log10_prefactor": 17.8}, {"step": "C* + O* → CO*", "rev-vdW-DF2": [0.96, 2.12, -9.1, -5.2, -2.5], "r²SCAN+rVV10": [1.22, 2.3, -11.0, -6.8, -3.8], "optB88-vdW": [1.0, 2.17, -9.7, -5.7, -2.8], "RPBE": [0.62, 2.07, -8.6, -4.8, -2.1], "bonds_at_the_saddle": "C–O 2.09 Å", "log10_prefactor": 13.5}, {"step": "CO* → CO(g)", "rev-vdW-DF2": [1.24, 1.24, 3.1, 5.3, 6.7], "r²SCAN+rVV10": [1.35, 1.35, 1.9, 4.3, 5.9], "optB88-vdW": [1.2, 1.2, 3.5, 5.5, 7.0], "RPBE": [0.86, 0.86, 7.1, 8.5, 9.5], "log10_prefactor": 16.1}, {"step": "Ni* → Ni(s)", "reaction_energy_eV": {"rev-vdW-DF2": 0.43, "r²SCAN+rVV10": 0.46, "optB88-vdW": 0.39, "RPBE": 0.47}}, {"step": "1/2 Ni(s) + Si* → 1/2 NiSi2(s)", "times": "2", "reaction_energy_eV": {"rev-vdW-DF2": -0.22, "r²SCAN+rVV10": -0.22, "optB88-vdW": -0.22, "RPBE": -0.21}}]}, {"dose": "SiH3N(CH3)2", "sum": "2 SiH3N(CH3)2(g) + 1/5 CHCHCHC* + N* → 3/5 CHCHC* + 3 HCN(g) + 36/5 H2(g) + 2 Si*", "steps": [{"step": "SiH3N(CH3)2(g) → SiH3N(CH3)2*", "times": "2", "rev-vdW-DF2": [-1.71, 0.0, 5.0, 4.9, 4.9], "r²SCAN+rVV10": [-2.05, 0.0, 5.0, 4.9, 4.9], "optB88-vdW": [-1.55, 0.0, 5.0, 4.9, 4.9], "RPBE": [-0.4, 0.0, 2.9, 2.3, 1.9]}, {"step": "SiH3N(CH3)2* → N(CH3)2* + SiH3*", "times": "2", "rev-vdW-DF2": [-0.11, 0.44, 9.5, 10.3, 10.9], "r²SCAN+rVV10": [-0.1, 0.47, 9.2, 10.1, 10.7], "optB88-vdW": [-0.2, 0.35, 10.4, 11.1, 11.5], "RPBE": [-0.17, 0.31, 10.8, 11.4, 11.8], "bonds_at_the_saddle": "N–Si 3.06 Å", "log10_prefactor": 14.1}, {"step": "CHCHCHC* → CHCHC* + CH*", "times": "1/5", "values": "as above"}, {"step": "N(CH3)2* → CH3NCH2* + H*", "times": "2", "rev-vdW-DF2": [-0.46, 0.71, 6.6, 7.8, 8.6], "r²SCAN+rVV10": [-0.68, 0.68, 7.0, 8.1, 8.8], "optB88-vdW": [-0.45, 0.71, 6.6, 7.8, 8.6], "RPBE": [-0.48, 0.66, 7.2, 8.2, 9.0], "bonds_at_the_saddle": "C–H 1.93 Å", "log10_prefactor": 14.1}, {"step": "CH3NCH2* → CH3NCH* + H*", "times": "2", "rev-vdW-DF2": [0.23, 0.94, 5.1, 6.6, 7.6], "r²SCAN+rVV10": [0.21, 1.07, 3.7, 5.4, 6.7], "optB88-vdW": [0.2, 0.97, 4.8, 6.4, 7.4], "RPBE": [0.21, 0.96, 4.9, 6.4, 7.5], "bonds_at_the_saddle": "C–H 1.59 Å", "log10_prefactor": 14.8}, {"step": "CH3NCH* → CH2NCH* + H*", "times": "2", "rev-vdW-DF2": [0.08, 0.75, 5.7, 6.8, 7.6], "r²SCAN+rVV10": [-0.08, 0.71, 6.1, 7.1, 7.9], "optB88-vdW": [0.12, 0.8, 5.1, 6.3, 7.1], "RPBE": [0.33, 0.94, 3.7, 5.1, 6.1], "bonds_at_the_saddle": "C–H 1.61 Å", "log10_prefactor": 13.4}, {"step": "CH2NCH* → HCN* + CH2*", "times": "2", "rev-vdW-DF2": [-0.22, 1.29, 0.8, 3.1, 4.8], "r²SCAN+rVV10": [-0.37, 1.33, 0.4, 2.8, 4.5], "optB88-vdW": [-0.31, 1.2, 1.8, 3.9, 5.4], "RPBE": [1.18, 2.0, 4.1, 5.6], "bonds_at_the_saddle": "N–C 2.35 Å", "log10_prefactor": 14.5}, {"step": "SiH3* → SiH2* + H*", "times": "2", "rev-vdW-DF2": [-0.71, 8.7, 9.4, 9.8], "r²SCAN+rVV10": [-0.95, 0.38, 9.1, 9.7, 10.1], "optB88-vdW": [-0.67, 0.48, 8.0, 8.8, 9.3], "RPBE": [-0.66, 0.47, 8.0, 8.8, 9.4], "bonds_at_the_saddle": "Si–H 2.10 Å", "log10_prefactor": 13.0}, {"step": "SiH2* → SiH* + H*", "times": "2", "rev-vdW-DF2": [-0.16, 0.15, 11.5, 11.7, 11.9], "r²SCAN+rVV10": [-0.13, 0.18, 11.1, 11.4, 11.6], "optB88-vdW": [-0.15, 0.17, 11.3, 11.5, 11.7], "RPBE": [-0.17, 0.16, 11.4, 11.6, 11.8], "bonds_at_the_saddle": "Si–H 1.89 Å", "log10_prefactor": 13.0}, {"step": "CH2* → CH* + H*", "times": "2", "rev-vdW-DF2": [0.21, 0.82, 5.4, 6.8, 7.7], "r²SCAN+rVV10": [0.13, 0.87, 4.9, 6.3, 7.3], "optB88-vdW": [0.22, 0.9, 4.6, 6.1, 7.1], "RPBE": [0.3, 0.92, 4.4, 5.9, 7.0], "bonds_at_the_saddle": "C–H 1.73 Å", "log10_prefactor": 14.0}, {"step": "SiH* → Si* + H*", "times": "2", "rev-vdW-DF2": [-0.1, 0.12, 11.7, 11.8, 12.0], "r²SCAN+rVV10": [-0.2, 0.1, 11.9, 12.0, 12.1], "optB88-vdW": [-0.05, 0.16, 11.3, 11.5, 11.7], "RPBE": [-0.04, 0.22, 10.6, 10.9, 11.2], "bonds_at_the_saddle": "Si–H 1.96 Å", "log10_prefactor": 12.9}, {"step": "CH* → C* + H*", "times": "2/5", "rev-vdW-DF2": [0.46, 0.96, 3.9, 5.5, 6.7], "r²SCAN+rVV10": [0.38, 1.01, 3.4, 5.1, 6.3], "optB88-vdW": [0.47, 1.04, 3.1, 4.9, 6.1], "RPBE": [0.55, 1.08, 2.7, 4.5, 5.8], "bonds_at_the_saddle": "C–H 1.78 Å", "log10_prefactor": 14.0}, {"step": "2 CH* → C2H2*", "times": "2/5", "rev-vdW-DF2": [-0.01, 1.12, 0.7, 2.8, 4.3], "r²SCAN+rVV10": [0.09, 1.3, -1.2, 1.2, 2.9], "optB88-vdW": [0.01, 1.17, 0.2, 2.3, 3.9], "RPBE": [-0.07, 1.12, 0.7, 2.8, 4.3], "bonds_at_the_saddle": "C–C 2.19 Å", "log10_prefactor": 12.6}, {"step": "C2H2* + C* → CHCHC*", "times": "2/5", "rev-vdW-DF2": [-0.48, 0.83, 4.0, 5.6, 6.7], "r²SCAN+rVV10": [-0.36, 1.0, 2.2, 4.1, 5.4], "optB88-vdW": [-0.47, 0.87, 3.7, 5.3, 6.4], "RPBE": [-0.46, 0.86, 3.8, 5.4, 6.5], "bonds_at_the_saddle": "C–C 2.22 Å", "log10_prefactor": 12.9}, {"step": "CH* + N* → HCN*", "rev-vdW-DF2": [0.76, 1.83, -6.4, -3.0, -0.6], "r²SCAN+rVV10": [0.87, 2.09, -9.1, -5.3, -2.5], "optB88-vdW": [0.76, 1.87, -6.8, -3.3, -0.9], "RPBE": [0.56, 1.82, -6.3, -3.0, -0.6], "bonds_at_the_saddle": "C–N 1.93 Å", "log10_prefactor": 13.1}, {"step": "HCN* → HCN(g)", "times": "3", "rev-vdW-DF2": [1.77, 1.77, -1.4, 1.8, 4.0], "r²SCAN+rVV10": [2.07, 2.07, -4.5, -0.8, 1.8], "optB88-vdW": [1.76, 1.76, -1.2, 1.9, 4.1], "RPBE": [1.19, 1.19, 4.8, 6.9, 8.3], "log10_prefactor": 17.4}, {"step": "2 H* → H2*", "times": "36/5", "rev-vdW-DF2": [0.8, 1.15, 1.7, 3.8, 5.2], "r²SCAN+rVV10": [1.01, 1.35, -0.4, 2.0, 3.7], "optB88-vdW": [0.84, 1.24, 0.8, 3.0, 4.6], "RPBE": [0.77, 1.17, 1.5, 3.6, 5.1], "bonds_at_the_saddle": "H–H 1.38 Å", "log10_prefactor": 13.9}, {"step": "H2* → H2(g)", "times": "36/5", "rev-vdW-DF2": [0.1, 0.1, 13.0, 13.1, 13.1], "r²SCAN+rVV10": [0.2, 0.2, 13.0, 13.1, 13.1], "optB88-vdW": [0.05, 0.05, 13.0, 13.1, 13.1], "RPBE": [-0.11, 0.0, 13.0, 13.1, 13.1], "log10_prefactor": 13.9}]}]}, "competing_reactions": {"fastest_steps_of_each_reactant_and_ligand": {"NiCp(NO)*": [{"step": "NiCp(NO)* → Ni(Cp)* + NO*", "values": "as above"}, {"step": "NiCp(NO)* → Ni(NO)* + (Cp)*", "note": "Its lowest proposed path only rose, with no saddle, so the barrier is a lower bound for that path.", "rev-vdW-DF2": [-0.49, 0.84, 4.6, 6.1, 7.1], "r²SCAN+rVV10": [-0.68, 0.97, 3.1, 4.9, 6.1], "optB88-vdW": [-0.34, 0.82, 4.8, 6.2, 7.3], "RPBE": [-0.19, 0.96, 3.3, 5.0, 6.2], "log10_prefactor": 13.4}, {"step": "NiCp(NO)* → Ni(cyclo[CCHCHCHCH])(NO)* + H*", "rev-vdW-DF2": [-0.12, 1.38, -0.3, 1.9, 3.5], "r²SCAN+rVV10": [-0.29, 1.4, -0.6, 1.7, 3.3], "optB88-vdW": [-0.07, 1.45, -1.1, 1.3, 3.0], "RPBE": [0.33, 1.6, -2.7, -0.1, 1.8], "bonds_at_the_saddle": "C–H 1.52 Å", "log10_prefactor": 14.1}, {"step": "NiCp(NO)* → NiCp(NO)(g)", "rev-vdW-DF2": [2.83, 2.83, -12.3, -7.1, -3.5], "r²SCAN+rVV10": [3.32, 3.32, -17.5, -11.4, -7.2], "optB88-vdW": [2.93, 2.93, -13.3, -8.0, -4.3], "RPBE": [1.33, 1.33, 3.8, 6.1, 7.8], "log10_prefactor": 17.8}], "SiH3N(CH3)2*": [{"step": "SiH3N(CH3)2* → SiH2N(CH3)2* + H*", "rev-vdW-DF2": [-0.72, 0.03, 13.0, 13.1, 13.1], "r²SCAN+rVV10": [-0.83, 0.04, 13.0, 13.0, 13.1], "optB88-vdW": [-0.73, 0.04, 13.0, 13.0, 13.1], "RPBE": [-0.72, 0.08, 12.6, 12.7, 12.8], "bonds_at_the_saddle": "Si–H 2.42 Å", "log10_prefactor": 13.3}, {"step": "SiH3N(CH3)2* → N(CH3)2* + SiH3*", "values": "as above"}, {"step": "SiH3N(CH3)2* → SiH3N(CH3)2(g)", "rev-vdW-DF2": [1.71, 1.71, 1.1, 4.2, 6.4], "r²SCAN+rVV10": [2.05, 2.05, -2.5, 1.3, 3.9], "optB88-vdW": [1.55, 1.55, 2.8, 5.6, 7.6], "RPBE": [0.4, 0.4, 13.0, 13.1, 13.1], "log10_prefactor": 19.3}], "(Cp)*": [{"step": "(Cp)* → CHCHCHCHCH*", "rev-vdW-DF2": [0.39, 1.22, 0.6, 2.7, 4.3], "r²SCAN+rVV10": [0.46, 1.29, -0.2, 2.1, 3.8], "optB88-vdW": [0.3, 1.26, 0.2, 2.4, 4.0], "RPBE": [0.48, 1.32, -0.5, 1.9, 3.6], "bonds_at_the_saddle": "C–C 2.10 Å", "log10_prefactor": 13.5}, {"step": "(Cp)* → cyclo[CCHCHCHCH]* + H*", "values": "as above"}], "NO*": [{"step": "NO* → N* + O*", "values": "as above"}, {"step": "NO* → NO(g)", "rev-vdW-DF2": [2.61, 2.61, -10.2, -5.4, -2.1], "r²SCAN+rVV10": [2.76, 2.76, -11.7, -6.7, -3.2], "optB88-vdW": [2.64, 2.64, -10.5, -5.7, -2.3], "RPBE": [1.82, 1.82, -1.7, 1.6, 3.8], "log10_prefactor": 17.5}]}, "the_precursor_alone": {"about": "One dose and purge of the precursor on the clean face at 400 °C, in rev-vdW-DF2's simulation.", "gases_given_off_less_taken_up_per_nm2": {"NiCp(NO)(g)": -3.7, "CpH(g)": 0.57, "C2H2(g)": 0.13, "CH2CHCCH(g)": 0.064, "H2(g)": 0.014, "CO(g)": 0.0072}, "left_on_each_nm2": {"N*": 3.7, "O*": 3.7, "cyclo[CH(Si)CHCHCHCH]*": 2.6, "Ni*": 1.5, "CHCHCHC*": 0.44, "C2*": 0.05}, "one_of_its_routes": "2 NiSi(s) + NiCp(NO)(g) → Ni2Si(s) + Ni* + cyclo[CH(Si)CHCHCHCH]* + N* + O*", "steps": [{"step": "NiCp(NO)(g) → NiCp(NO)*", "values": "as above"}, {"step": "NiCp(NO)* → Ni(Cp)* + NO*", "values": "as above"}, {"step": "Ni(Cp)* → Ni* + (Cp)*", "values": "as above"}, {"step": "NO* → N* + O*", "values": "as above"}, {"step": "2 NiSi(s) → Ni2Si(s) + Si*", "reaction_energy_eV": {"rev-vdW-DF2": 0.1, "r²SCAN+rVV10": 0.01, "optB88-vdW": 0.14, "RPBE": 0.05}}, {"step": "(Cp)* + Si* → cyclo[CH(Si)CHCHCHCH]*", "rev-vdW-DF2": [0.33, 0.81, 5.3, 6.8, 7.8], "r²SCAN+rVV10": [0.38, 0.97, 3.5, 5.3, 6.6], "optB88-vdW": [0.29, 0.75, 5.9, 7.3, 8.3], "RPBE": [0.43, 0.81, 5.2, 6.7, 7.8], "bonds_at_the_saddle": "Si–C 2.58 Å", "log10_prefactor": 13.9}]}, "by_thermodynamics": {"about": "Each reactant's most favourable overall reaction by itself or with the film, whatever its rate, among the calculated solids and this network's gases, by rev-vdW-DF2's free energy at 300 °C.", "NiCp(NO)": {"reaction": "27/2 NiSi(s) + NiCp(NO)(g) → 29/4 Ni2Si(s) + 1/4 Si3N4(s) + 1/2 SiO2(s) + 5 SiC(s) + 5/2 H2(g)", "electronic energy, and free energy at 200, 300 and 400 °C with each gas at 1 bar, in eV": {"rev-vdW-DF2": [-8.32, -9.11, -9.18, -9.25], "r²SCAN+rVV10": [-9.8, -10.59, -10.66, -10.72], "optB88-vdW": [-8.98, -9.77, -9.84, -9.9], "RPBE": [-5.87, -6.66, -6.74, -6.8]}, "agreement": "The functionals agree on the sign at 300 °C, where they differ by up to 3.92 eV, or 43% of its mean size."}, "SiH3N(CH3)2": {"reaction": "7/2 NiSi(s) + SiH3N(CH3)2(g) → 7/4 Ni2Si(s) + 1/4 Si3N4(s) + 2 SiC(s) + 9/2 H2(g)", "electronic energy, and free energy at 200, 300 and 400 °C with each gas at 1 bar, in eV": {"rev-vdW-DF2": [-1.51, -3.78, -4.11, -4.44], "r²SCAN+rVV10": [-1.75, -4.02, -4.35, -4.69], "optB88-vdW": [-1.69, -3.96, -4.29, -4.62], "RPBE": [-0.45, -2.72, -3.05, -3.38]}, "agreement": "The functionals agree on the sign at 300 °C, where they differ by up to 1.30 eV, or 33% of its mean size."}}, "decomposition_in_the_gas": {"method": "Single points in Gaussian bases in our DFT code, on PBE0-D3(BJ) structures, for the single steps that a search with the learned potential OrbMol-v2 found likeliest. Saddles have transition-state theory's rates, and bonds that break without one a ceiling, from rejoining at every collision. The rates are for 10 Pa of the vapour in 100 Pa of N2, and are forward ones alone, so less is lost where the products rejoin. Surfaces, chains and routes of several steps aren't counted, and can be far faster. Against 5 measured rates of silanes' and aluminium alkyls' eliminations at high pressure, the rates were off by a mean factor of 18.1 in ωB97M-V, 19.8 in PBE0-D3(BJ) and 86.0 in r²SCAN-D4. As free-energy barriers, in ωB97M-V, 8 differences between them of over 0.2 eV (0.68 on average) were 29% off, and 100% had the right sign. So ωB97M-V missed our pass mark (tenfold, with differences under 50% off and 85% right in sign). No transition metal's rate was checked, nor the slowing at low pressure. These rates aren't in the simulation.", "NiCp(NO)": {"fastest_at_400_°C": "NiCp(NO) → NiCp + NO", "doubts": ["Some of these results are doubtful; see the notes after them."], "log10 of a ceiling on the calculated channels' forward rate per second at 200, 300 and 400 °C": {"ωB97M-V": [-5.5, -1.3, 1.3], "PBE0-D3(BJ)": [-10.2, -5.0, -1.4], "r²SCAN-D4": [-22.2, -14.8, -9.7], "ωB97M(2)": [-17.9, -11.3, -6.7], "CCSD(T)": [-17.3, -10.8, -6.3]}, "notes_on_the_results": {"doubts": ["ωB97M-V's energy of NiCp(NO) → NiCp + NO is 108 kJ/mol below CCSD(T)'s 351 (both electronic), so the main value is unsure."]}}, "SiH3N(CH3)2": {"fastest_at_400_°C": "SiH3N(CH3)2 → SiHN(CH3)2 + H2", "log10 of the calculated channels' forward rate per second at 200, 300 and 400 °C": {"ωB97M-V": [-14.8, -9.8, -6.3], "PBE0-D3(BJ)": [-13.4, -8.7, -5.3], "r²SCAN-D4": [-12.9, -8.3, -4.9], "ωB97M(2)": [-15.8, -10.6, -7.0], "CCSD(T)": [-15.0, -10.0, -6.5]}}}}, "simulated_growth": {"about": "Simulated every 25 °C. Growth is the metal's atoms a nm² in the last cycle, and counts from 0.15. It's unlimited, as in chemical vapour deposition, if it's over 30 or if a dose of the precursor by itself still deposits over a quarter as much after 200 to 1,900 s of it, on the shared steps, which lack any traps or routes that this cycle's add. That deposit may then still be changing, by tenfold or more. What one reactant deposits otherwise is named at about that share, and etching is a net loss of the metal. Such rates assume an endless supply of gas. Self-limited growth needn't be saturated, since the cycle may clear the residues that stop a reactant by itself. A window is where growth is self-limited, the metal's share of the deposit is within 9 at.% of the film's, the precursor doesn't go on depositing with its residues, and no foreign solid is named. One is named only if it's favoured at the end of every dose (in unlimited growth, of the precursor's), among the elements and the incomplete set of compounds, nearly all binary, that were calculated. The face also has to hold over one atom a nm² of each of its foreign elements, even if only in whole ligands, so a solid may be favoured within a window too. Of several, the one that gains most for each of its atoms is named, though another may be more stable. Wherever growth passed those tests as self-limited, up to five cycles were also run with the precursor's dose 100 times as long, and likewise with that of any co-reactant with Al or Zn. The precursor's part of a deposit is its metal, and that co-reactant's is all the rest. Unless that part was then under 4.5 atoms a nm², or under 7.5 times the usual growth, whole runs followed with the dose 10 and 100 times as long, and one that swings gives its mean. A rise from one length to the next is steep if each usual dose's length adds over 0.15 atoms a nm², and over a quarter of the usual growth. Growth doesn't count as self-limited where that part passes 45 atoms a nm² (80 for the precursor on a metal, with a co-reactant of Si or B, or with one of Al or Zn where the precursor alone deposits under 0.15) with or after a steep rise, even if it then levels off. Where the hundredfold dose gave under 45, but over 13.5 and over 22.5 times the usual growth, a dose 1,000 times as long was run too, which counts only if its own rise is steep. All those runs start from the clean face, which a longer dose can poison sooner, so a rise can be missed. The amounts are given up to 400 °C, and not for the further runs. All four functionals put every checked deposition from a halide, a carbonyl or RuO4 too far uphill, by about half of its enthalpy's mean size, so a lack of growth, or etching, may be false even where they agree.", "doubt": "Any metal from the precursor by itself grows at this compound face's rates, though it would soon cover the face, so such growth may be false. The precursor's carbon has no sink in the model's main runs, so any that stays shuts the face, and limits the growth by assumption. A lack of deposition by the precursor alone, or a window's upper end, is therefore no sign that it's stable. In the other limit, if its carbon can also become graphite with no barrier, which may be too easy, the precursor alone still stops up to 650 °C in rev-vdW-DF2. Other residues, or fragments that don't reach bare C, can still shut the face, so that is no sign of stability either. Near or below the simulated amounts of N* and O*, DFT's layers rebuild the face or react, so their saturation is unsure, and a real face may go on reacting.", "rev-vdW-DF2": {"outcomes": {"50 °C": "no growth of NiSi, with solid Si3N4 favoured", "75 to 100 °C": "no growth of NiSi, with solid C favoured", "125 °C": "no growth of NiSi, with solid Si3N4 favoured", "150 to 175 °C": "no growth of NiSi, with solid C favoured", "200 to 375 °C": "no growth of NiSi, with solid Si3N4 favoured", "400 °C": "no growth of NiSi, with solid SiO2 favoured", "425 to 525 °C": "self-limited growth, off the film's composition, with solid SiC favoured", "550 °C": "self-limited growth, off the film's composition, with solid C favoured", "575 °C": "growth, off the film's composition; the deposit rises steeply with a longer dose of NiCp(NO), to several layers", "600 °C": "growth, off the film's composition, with solid SiO2 favoured; a dose converts or removes nearly all of the main solid within reach, so the amounts may depend on that assumed depth; the deposit rises steeply with a longer dose of NiCp(NO), to several layers", "625 to 650 °C": "unlimited growth, off the film's composition, with solid C favoured; a dose converts or removes nearly all of the main solid within reach, so the amounts may depend on that assumed depth"}, "°C": [100, 150, 200, 250, 300, 350, 400], "Ni in a cycle": [0, 0, 0, 0, 0, 0.012, 0.023], "Si in a cycle": [0, 0, 0, 0, 0.0076, 0.023, 0.046], "Ni from the precursor alone, with no sink for its carbon": [0, 0, 0, 0, 0, 0, 0], "Ni from the precursor alone, if its residues can form solids, and its carbon graphite, with no barrier": [0, 0, 0, 0, 0, 0, 0], "still_changing_in_the_last_cycle": "125, 325 and 375 to 400 °C", "C left in broken ligands by its first dose": [13, 13, 15, 16, 15, 15, 15], "at_400_°C_where_the_cycles_give_no_growth": {"left_on_each_nm2": {"Si*": 14, "O*": 10, "N*": 0.39, "CHCHCHC*": 0.064}, "most_limiting_step": "The face is still slowly filling with O, of which the doses remove less than they bring."}}, "r²SCAN+rVV10": {"outcomes": {"50 to 450 °C": "no growth of NiSi, with solid Si3N4 favoured", "475 to 525 °C": "self-limited growth, off the film's composition, with solid SiC favoured", "550 to 575 °C": "growth, off the film's composition, with solid SiC favoured; the deposit rises steeply with a longer dose of NiCp(NO), to several layers", "600 °C": "growth, off the film's composition, with solid C favoured; the deposit rises steeply with a longer dose of NiCp(NO), to several layers", "625 °C": "growth, off the film's composition, with solid SiC favoured; the deposit rises steeply with a longer dose of NiCp(NO), to several layers", "650 °C": "growth, off the film's composition; a dose converts or removes nearly all of the main solid within reach, so the amounts may depend on that assumed depth; the deposit rises steeply with a longer dose of NiCp(NO), to several layers"}, "°C": [100, 150, 200, 250, 300, 350, 400], "Ni in a cycle": [0, 0, 0.0062, 0, 0.0097, 0.0078, 0.022], "Si in a cycle": [0.0081, 0.019, 0.012, 0.0064, 0.019, 0.016, 0.044], "Ni from the precursor alone, with no sink for its carbon": [0, 0, 0, 0, 0, 0, 0], "Ni from the precursor alone, if its residues can form solids, and its carbon graphite, with no barrier": [0, 0, 0, 0, 0, 0, 0], "still_changing_in_the_last_cycle": "350 to 375 and 425 to 450 °C", "earlier_cycles_that_did_grow_where_the_last_doesn't,_if_ten_or_more": {"50 °C": 10}, "C left in broken ligands by its first dose": [13, 13, 13, 15, 15, 15, 15], "at_400_°C_where_the_cycles_give_no_growth": {"left_on_each_nm2": {"Si*": 7.1, "O*": 7.0, "N*": 6.5, "CHCHCHC*": 1.0}, "most_limiting_step": "The face is still slowly filling with N and O, of which the doses remove less than they bring."}}, "optB88-vdW": {"outcomes": {"50 to 75 °C": "no growth of NiSi, with solid Si3N4 favoured", "100 to 125 °C": "no growth of NiSi, with solid C favoured", "150 °C": "no growth of NiSi, with solid Si3N4 favoured", "175 to 250 °C": "no growth of NiSi, with solid C favoured", "275 to 375 °C": "no growth of NiSi, with solid Si3N4 favoured", "400 to 425 °C": "no growth of NiSi, with solid SiO2 favoured", "450 °C": "self-limited growth, off the film's composition, with solid SiO2 favoured", "475 to 550 °C": "self-limited growth, off the film's composition, with solid SiC favoured", "575 °C": "self-limited growth, off the film's composition", "600 to 625 °C": "growth, off the film's composition, with solid SiO2 favoured; the deposit rises steeply with a longer dose of NiCp(NO), to several layers", "650 °C": "unlimited growth, off the film's composition, with solid C favoured; a dose converts or removes nearly all of the main solid within reach, so the amounts may depend on that assumed depth"}, "°C": [100, 150, 200, 250, 300, 350, 400], "Ni in a cycle": [0, 0, 0, 0, 0, 0, 0], "Si in a cycle": [0, 0, 0, 0, 0, 0, 0], "Ni from the precursor alone, with no sink for its carbon": [0, 0, 0, 0, 0, 0, 0], "Ni from the precursor alone, if its residues can form solids, and its carbon graphite, with no barrier": [0, 0, 0, 0, 0, 0, 0], "still_changing_in_the_last_cycle": "325 and 375 °C", "earlier_cycles_that_did_grow_where_the_last_doesn't,_if_ten_or_more": {"400 °C": 12}, "C left in broken ligands by its first dose": [13, 14, 16, 16, 15, 15, 15], "at_400_°C_where_the_cycles_give_no_growth": {"left_on_each_nm2": {"Si*": 12, "O*": 10, "N*": 0.89, "CHCHCHC*": 0.13}, "most_limiting_step": "The face is still slowly filling with N, of which the doses remove less than they bring."}}, "RPBE": {"outcomes": {"50 °C": "no growth of NiSi, with solid C favoured", "75 to 125 °C": "no growth of NiSi, with solid Si3N4 favoured", "150 to 200 °C": "no growth of NiSi, with solid C favoured", "225 to 250 °C": "no growth of NiSi, with solid Si3N4 favoured", "275 to 300 °C": "no growth of NiSi, with solid C favoured", "325 °C": "no growth of NiSi, with solid Si3N4 favoured", "350 to 375 °C": "no growth of NiSi, with solid C favoured", "400 to 475 °C": "no growth of NiSi, with solid Si3N4 favoured", "500 °C": "self-limited growth, off the film's composition, with solid Si3N4 favoured", "525 °C": "growth, off the film's composition, with solid Si3N4 favoured; the deposit rises steeply with a longer dose of NiCp(NO), to several layers", "550 °C": "unlimited growth, off the film's composition, with solid Si3N4 favoured", "575 to 600 °C": "growth, off the film's composition, with solid Si3N4 favoured; the deposit rises steeply with a longer dose of NiCp(NO), to several layers", "625 to 650 °C": "growth, off the film's composition; a dose converts or removes nearly all of the main solid within reach, so the amounts may depend on that assumed depth; the deposit rises steeply with a longer dose of NiCp(NO), to several layers"}, "°C": [100, 150, 200, 250, 300, 350, 400], "Ni in a cycle": [0, 0, 0, 0, 0, 0.013, 0], "Si in a cycle": [0, 0, 0, 0, 0, 0, 0], "Ni from the precursor alone, with no sink for its carbon": [0, 0, 0, 0, 0, 0, 0.021], "Ni from the precursor alone, if its residues can form solids, and its carbon graphite, with no barrier": [0, 0, 0, 0, 0, 0, 0.022], "still_changing_in_the_last_cycle": "75, 325 and 375 °C", "earlier_cycles_that_did_grow_where_the_last_doesn't,_if_ten_or_more": {"400 °C": 14}, "C left in broken ligands by its first dose": [13, 15, 15, 15, 15, 11, 8.1], "at_400_°C_where_the_cycles_give_no_growth": {"left_on_each_nm2": {"O*": 10, "N*": 7.0, "Ni*": 0.57}, "most_limiting_step": "None was confirmed. Making SiH3N(CH3)2* → SiH2N(CH3)2* + H* ten times faster both ways raises the growth a few cycles later from 0.0022 to 0.0048, the most of 4 tried that pile up no residue, but that gain fades. Over the last 20 of 200 more cycles the mean growth is 0.0022 with that haste, and 0.0015 without. No other step was followed so long."}}, "rev-vdW-DF2, if every adsorbate crowds every other": {"50 to 75 °C": "no growth of NiSi, with solid Si3N4 favoured", "100 to 175 °C": "no growth of NiSi, with solid C favoured", "200 to 225 °C": "no growth of NiSi, with solid Si3N4 favoured", "250 to 375 °C": "no growth of NiSi, with solid C favoured", "400 to 575 °C": "no growth of NiSi, with solid Si3N4 favoured", "600 to 625 °C": "unlimited growth, with solid Si3N4 favoured", "650 °C": "unlimited growth, off the film's composition, with solid Si3N4 favoured"}}, "one_simulated_cycle": {"about": "Cycle 100 of rev-vdW-DF2's simulation at 425 °C, on each nm². Only the largest amounts are given.", "doses": [{"dose": "NiCp(NO)", "gases_given_off_less_taken_up": {"C2H2(g)": 0.26, "NiCp(NO)(g)": -0.17, "CO(g)": 0.085, "CpH(g)": 0.053, "CH2CHCCH(g)": 0.019, "HCN(g)": 0.017}, "left_after_its_purge": {"Si*": 14, "O*": 9.3, "CHCHC*": 0.31, "N*": 0.16, "CHCHCHC*": 0.099, "C2*": 0.085}, "change_in_solids": {"NiSi2(s)": 0.17}}, {"dose": "SiH3N(CH3)2", "gases_given_off_less_taken_up": {"H2(g)": 1.3, "HCN(g)": 0.51, "SiH3N(CH3)2(g)": -0.35, "CO(g)": 0.087, "C2H2(g)": 0.011}, "left_after_its_purge": {"Si*": 15, "O*": 9.2, "CHCHC*": 0.46, "C2*": 0.061}, "change_in_solids": {}}]}, "simulated_window_up_to_400_°C": {"rev-vdW-DF2": "none", "r²SCAN+rVV10": "none", "optB88-vdW": "none", "RPBE": "none", "agreement": "No functional has one.", "rev-vdW-DF2, if every adsorbate crowds every other": "none"}}